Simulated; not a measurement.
{"formula": "Y4Ag3Sn", "space_group": "I4/mmm", "property": "relaxed structure and formation energy", "method": {"name": "r²SCAN", "program": "dft", "known_error": "On alloys and other crystals with few anions or none in our tests, it missed measured formation enthalpies by 0.05 eV per atom and volumes by 1.5% on average. Its competing phases and elements may have used any of our builds. Put on one zero, their energies agreed within 0.13 meV per atom in nine of ten, but about one magnetic run in fifty ended in another state."}, "notes": ["A learned potential took the relaxation's first steps, and DFT finished it. No distortion of lower symmetry was looked for, except any that an order of spins or orbitals brings, so the crystal may be unstable against one.", "The values with spin–orbit coupling rest on a further run, with no atom moved. All the others leave it out.", "The hull is built from a list of measured and predicted phases of these elements, in the same method. Most of those were relaxed by a learned potential and then loosely by DFT, which in a few left the potential's cell as it was.", "In our tests the cohesive energies of 22 transition metals missed by 0.4 eV per atom on average, and a compound carries its elements' errors in proportion.", "The states at the Fermi level are averaged over about 0.1 eV.", "A label such as Ag1 counts that element's sites, in the structure's order.", "The formation energy is relative to hcp Y (ferromagnetic in r²SCAN, unlike the real metal; the moments lower that metal by about 40 meV per Y atom), fcc Ag and grey Sn.", "Our list of phases has no other structure of this formula, so none was compared.", "r²SCAN puts grey tin, the reference for Sn, about 0.1 eV per atom too far below white tin, the metal (against the real difference in Mehl et al., arXiv:2010.07168). So a metal's formation energy can be about 0.1 eV too high for each Sn atom, as our fit to measured intermetallics also finds, with a wide scatter. That changes its energy above the hull only where elemental Sn is a competing phase."], "structure": {"cell": {"a": 5.161, "c": 14.801}, "sites": [["Y", "8g", 0, 0.5, 0.1291], ["Ag", "2a", 0, 0, 0], ["Ag", "4e", 0, 0, 0.2443], ["Sn", "2b", 0, 0, 0.5]], "relaxed_in": "r²SCAN", "before_relaxation": {"source": "a calculated one from the Alexandria database", "space_group": "I4/mmm", "cell": {"a": 5.191, "c": 14.806}, "sites": [["Y", "8g", 0, 0.5, 0.1286], ["Ag", "2a", 0, 0, 0], ["Ag", "4e", 0, 0, 0.2462], ["Sn", "2b", 0, 0, 0.5]]}}, "values": {"formation_energy_eV_per_atom": -0.455, "energy_above_hull_meV_per_atom": 47, "cohesive_energy_eV_per_atom": 4.0, "band_gap_eV": 0.0, "states_at_fermi_level_per_eV_per_atom": 0.6, "unenhanced_sommerfeld_coefficient_mJ_per_K2_per_mol_of_atoms": 1.41, "density_g_per_cm3": 6.72, "volume_Å3_per_atom": 24.64, "magnetic_order": "none", "formation_energy_with_spin_orbit_eV_per_atom": -0.457, "band_gap_with_spin_orbit_eV": 0.0, "states_at_fermi_level_with_spin_orbit_per_eV_per_atom": 0.6, "dimensions_of_bonding": 3, "is_polar": false, "nearest_neighbours_Å": {"Y–Ag": 3.09, "Y–Sn": 3.21}, "neighbours": {"Y": "6 Ag (2 at 3.09, 2 at 3.19 and 2 at 3.21 Å), 2 Sn at 3.21 Å and 5 Y (1 at 3.58 and 4 at 3.65 Å)", "Ag1": "8 Y at 3.21 Å, 2 Ag at 3.62 Å and 4 Sn at 3.65 Å", "Ag2": "8 Y (4 at 3.09 and 4 at 3.19 Å) and 5 Ag (1 at 3.62 and 4 at 3.65 Å)", "Sn": "8 Y at 3.21 Å and 4 Ag at 3.65 Å"}, "lowest_mixture_of_other_formulas": [{"formula": "YAg", "space_group": "Pm-3m", "share_of_atoms": 0.417, "formation_energy_eV_per_atom": -0.323, "structure_is_from": "the Materials Project"}, {"formula": "Y5Sn3", "space_group": "P6_3/mcm", "share_of_atoms": 0.333, "formation_energy_eV_per_atom": -0.866, "structure_is_from": "the Materials Project"}, {"formula": "YAg2", "space_group": "I4/mmm", "share_of_atoms": 0.25, "formation_energy_eV_per_atom": -0.315, "structure_is_from": "the Materials Project"}], "energy_above_that_mixture_meV_per_atom": 47}, "notes_on_the_results": {"notes": ["No lower state came from starting with parallel or opposed spins."]}, "run_times": {"relaxation_and_ground_state": ["The learned potential PET-MAD, first guess at the structure, which DFT may not use (8 atoms): 14 s on 4 vCPUs (AMD EPYC).", "r²SCAN single point, 16 runs: from 9 s (8 atoms, 200 k-points, light settings) to 32 s (16 atoms, 100 k-points, spin-polarised, light settings) on 4 vCPUs (AMD EPYC), summing to 5.4 min.", "r²SCAN relaxation (8 atoms, 200 k-points, 4 steps): 15 s on 4 vCPUs (AMD EPYC).", "r²SCAN relaxation (8 atoms, 512 k-points, 4 steps): 10 s on 16 vCPUs (AMD EPYC).", "r²SCAN single point with band energies (8 atoms, 243 k-points, bands at 111 k-points): 18 s on 4 vCPUs (AMD EPYC).", "r²SCAN single point with density of states (8 atoms, 147 k-points, 1,176-point k-mesh for the density of states): 20 s on 4 vCPUs (AMD EPYC).", "r²SCAN+SOC single point with density of states (8 atoms, 147 k-points, 1,176-point k-mesh for the density of states): 19 s on 16 vCPUs (AMD EPYC).", "Together these used 34 vCPU-minutes."]}}